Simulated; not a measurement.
{"formula": "CuGaI3Cl", "space_group": "P1", "property": "Bader charges", "method": {"name": "r²SCAN+rVV10, with Bader's analysis of the density", "program": "our DFT code", "known_error": "In our tests on over 100 crystals, our DFT code's and VASP's mean charges of an element differed by 0.01 e in the median, and by about 0.3 e at most, in perchlorates, where our DFT code's match a calculation with all the electrons."}, "notes": ["A Bader charge is not an oxidation state: in a salt it's usually smaller, and in an alloy it also counts how the atoms share the space.", "Our own script averages the atoms' charges, and gives any maximum of the density on a bond between two like atoms of a non-metal or metalloid to those atoms.", "The values leave out spin–orbit coupling.", "The remaining notes are on the crystal's structure and ground state.", "r²SCAN binds monovalent Cu in halides too weakly against divalent Cu and the metal, by 0.3 to 0.5 eV for each Cu atom in our tests against measurement. So it makes the real CuCl, CuBr and CuI unstable, and halides with less Cu too stable.", "r²SCAN+rVV10 puts Cu's and Ag's filled d levels too high, so such a compound's gap is typically 1 to 2 eV too narrow, and can close."], "structure": {"cell": {"a": 5.875, "b": 6.075, "c": 6.917, "alpha": 64.12, "beta": 65.94, "gamma": 89.56}, "sites": [["Cu", "1a", 0, 0, 0], ["Ga", "1a", 0.7654, 0.2469, 0.5137], ["I", "1a", 0.1458, 0.1389, 0.2426], ["I", "1a", 0.3926, 0.8694, 0.7634], ["I", "1a", 0.6235, 0.6208, 0.2643], ["Cl", "1a", 0.8738, 0.3303, 0.753]], "relaxed_in": "r²SCAN+rVV10", "starting_structure": "a calculated one from the Open Quantum Materials Database"}, "values": {"mean_charges_e": {"Cu": 0.46, "Ga": 1.17, "I": -0.34, "Cl": -0.6}, "mean_basin_volumes_Å3": {"Cu": 16.2, "Ga": 14.5, "I": 45.0, "Cl": 32.6}}, "ground_state": {"method": "r²SCAN+rVV10", "program": "our DFT code", "energy_above_hull_meV_per_atom": 14, "magnetic_order": "none"}, "run_times": {"this_property": ["Our DFT code, r²SCAN+rVV10 single point with Bader charges (6 atoms, 216 k-points): 21 s on 16 vCPUs (Intel Xeon)."]}}